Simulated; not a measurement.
{"formula": "Zn2(BO3)(OH)·H2O", "space_group": "P1", "property": "one free layer's structure and bands, and the energy to peel it off the crystal", "method": {"name": "r²SCAN+rVV10, with HSE06 for the gap that is marked so", "program": "dft", "known_error": "In our tests its exfoliation energies lay within the wide scatter of measurements for three crystals and 35% under the one measurement for a fourth, the gaps of 11 monolayers were on average a fifth narrower than tunnelling spectra give on a substrate (which itself narrows them), and the ionisation energies of three dichalcogenides were within 0.15 eV of the usual values on a substrate, so that with the narrow gaps their affinities came out 0.4 to 0.6 eV too large, while wide-gap BN's ionisation energy was 1.5 eV too small. Those tests were all without HSE06."}, "notes": ["Energies are for each Å² that the layer has in the crystal.", "The layers touch through hydrogen atoms and may be held by hydrogen bonds, which hold none of the crystals in our tests.", "A layer's two faces differ, and the crystal's layers all point one way, so the free layer's energy includes that of the field across it, which the crystal lacks.", "Here k is in the reciprocal vectors of the layer's cell.", "The layer is polar, so its ionisation energies and affinities are for its lower face and then its upper one, by the heights in its structure.", "The layer's values leave out spin–orbit coupling.", "The shortest contact between the crystal's layers is H–O.", "The layer was relaxed with about 14 Å of vacuum between its images, keeping its symmetry, and wasn't tested for distortions or unstable vibrations. Its cell is converged to about 0.3% by its stress, with any steps made between relaxations in fixed cells.", "The space group and the ground state are the bulk crystal's, as are the sizes of the errors in the later notes, though their warnings about the method hold for the layer too.", "The remaining notes are on the crystal's structure and ground state.", "The gap in r²SCAN+rVV10 is typically 20 to 30% too narrow, by our tests."], "caution": "Some of these results are doubtful; see the notes after them.", "values": {"exfoliation_energy_meV_per_Å2": null, "exfoliation_energy_without_relaxing_the_layer_meV_per_Å2": 134.2, "layer_band_gap_eV": null, "layer_spacing_in_the_crystal_Å": 5.8, "shortest_contact_between_layers_Å": 1.67}, "structure": {"free_layer": {"layer_group_in_its_standard_setting": "p1", "cell": {"a": 5.021, "b": 5.223, "gamma": 122.72}, "columns": ["element", "x", "y", "height_Å"], "atoms": [["Zn", 0.3112, 0.6552, -0.642], ["Zn", 0.9262, 0.9569, -0.14], ["H", 0.6822, 0.7352, -2.482], ["H", 0.7098, 0.9315, 2.059], ["H", 0.7536, 0.6722, 2.482], ["B", 0.6147, 0.3034, 0.028], ["O", 0.6627, 0.8665, -1.871], ["O", 0.9014, 0.5671, -0.257], ["O", 0.345, 0.312, -0.077], ["O", 0.5948, 0.0445, 0.447], ["O", 0.8685, 0.8816, 2.199]], "relaxed_in": "r²SCAN+rVV10"}, "bulk_crystal": {"cell": {"a": 4.871, "b": 4.969, "c": 5.8, "alpha": 88.73, "beta": 91.39, "gamma": 119.29}, "sites": [["Zn", "1a", 0, 0, 0], ["Zn", "1a", 0.3373, 0.6764, 0.7588], ["H", "1a", 0.0941, 0.8521, 0.3907], ["H", "1a", 0.267, 0.5096, 0.3656], ["H", "1a", 0.7525, 0.8545, 0.388], ["B", "1a", 0.6658, 0.3424, 0.8916], ["O", "1a", 0.3686, 0.7141, 0.4304], ["O", "1a", 0.3891, 0.3494, 0.9089], ["O", "1a", 0.6633, 0.0664, 0.8871], ["O", "1a", 0.9423, 0.6166, 0.879], ["O", "1a", 0.9806, 0.9649, 0.3415]], "relaxed_in": "r²SCAN+rVV10", "starting_structure": "a calculated one from the Open Quantum Materials Database"}}, "ground_state": {"method": "r²SCAN+rVV10", "program": "dft", "energy_above_hull_meV_per_atom": 37, "magnetic_order": "none"}, "notes_on_the_results": {"notes": ["As the free layer relaxes it breaks or forms bonds (O–Zn goes from 4.22 to 2.07 Å), so it's no longer the crystal's layer. So the relaxed layer's figures are unreliable, and none is given as a value. Its structure is given as its runs left it.", "The layer changes its shape when it's freed, with atoms moving by up to 1.9 Å.", "Where the edges lie is less sure than the gap, since other valleys may come close.", "In HSE06, by the DFT code, at the same positions and without spin–orbit coupling or a dipole correction, the layer's gap is 4.95 eV, indirect by 0.39 eV. The crystal's gap in HSE06 is 5.19 eV."]}, "run_times": {"this_property": ["r²SCAN+rVV10 single point, 12 runs (11 atoms): from 14 s (5×5×5 k-mesh) to 26 s (25 k-points, cell with vacuum) on 4 vCPUs (Intel Xeon), summing to 3.4 min.", "r²SCAN+rVV10 single point, 2 runs (11 atoms, 25 k-points, spin-polarised, cell with vacuum): 16 to 24 s each on 16 vCPUs (Intel Xeon).", "r²SCAN+rVV10 relaxation in a fixed cell, 10 runs (11 atoms): from 11 s (25 k-points, cell with vacuum, 7 steps) to 71 s (25 k-points, spin-polarised, cell with vacuum, 19 steps) on 16 vCPUs (Intel Xeon), summing to 4.4 min.", "r²SCAN+rVV10 single point with band energies, 2 runs (11 atoms, 25 k-points, cell with vacuum): 9 s (bands at 30 k-points) and 18 s (bands at 91 k-points) on 16 vCPUs (Intel Xeon).", "HSE06 single point with band energies, 2 runs (11 atoms): 19 s (48 k-points, bands at 1 k-point) and 22 s (16 k-points, bands at 2 k-points, cell with vacuum) on 16 vCPUs (Intel Xeon).", "Together these used 1.9 vCPU-hours."]}}